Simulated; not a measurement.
{"formula": "Ta4GaSiC2", "space_group": "P-6m2", "property": "relaxed structure and formation energy", "method": {"name": "r²SCAN", "program": "dft", "known_error": "On alloys and other crystals with few anions or none in our tests, it missed measured formation enthalpies by 0.05 eV per atom and volumes by 1.5% on average. Its competing phases and elements may have used any of our builds. Put on one zero, their energies agreed within 0.13 meV per atom in nine of ten, but about one magnetic run in fifty ended in another state."}, "notes": ["A learned potential took the relaxation's first steps, and DFT finished it. No distortion of lower symmetry was looked for, except any that an order of spins or orbitals brings, so the crystal may be unstable against one.", "The values with spin–orbit coupling rest on a further run, with no atom moved. All the others leave it out.", "The hull is built from a list of measured and predicted phases of these elements, in the same method. Most of those were relaxed by a learned potential and then loosely by DFT, which in a few left the potential's cell as it was.", "In our tests the cohesive energies of 22 transition metals missed by 0.4 eV per atom on average, and a compound carries its elements' errors in proportion.", "The states at the Fermi level are averaged over about 0.1 eV.", "A label such as Ta1 counts that element's sites, in the structure's order.", "Our list of phases has no other structure of this formula, so none was compared."], "values": {"formation_energy_eV_per_atom": -0.567, "energy_above_hull_meV_per_atom": 57, "cohesive_energy_eV_per_atom": 7.39, "band_gap_eV": 0.0, "states_at_fermi_level_per_eV_per_atom": 0.32, "unenhanced_sommerfeld_coefficient_mJ_per_K2_per_mol_of_atoms": 0.76, "density_g_per_cm3": 12.59, "volume_Å3_per_atom": 13.95, "magnetic_order": "none", "formation_energy_with_spin_orbit_eV_per_atom": -0.569, "band_gap_with_spin_orbit_eV": 0.0, "states_at_fermi_level_with_spin_orbit_per_eV_per_atom": 0.31, "dimensions_of_bonding": 3, "is_polar": false, "nearest_neighbours_Å": {"Ta–C": 2.18, "Ta–Si": 2.63, "Ta–Ga": 2.8}, "neighbours": {"Ta1": "3 C at 2.20 Å, 3 Si at 2.63 Å and 9 Ta (3 at 3.03 and 6 at 3.17 Å)", "Ta2": "3 C at 2.18 Å, 3 Ga at 2.80 Å and 9 Ta (3 at 3.03 and 6 at 3.17 Å)", "Ga": "6 Ta at 2.80 Å and 6 Ga at 3.17 Å [anticuboctahedron]", "Si": "6 Ta at 2.63 Å [trigonal prism]", "C": "6 Ta (3 at 2.18 and 3 at 2.20 Å) [CTa₆ octahedron]"}, "shortest_distances_of_other_pairs_Å": {"Si–Si": 3.17}, "lowest_mixture_of_other_formulas": [{"formula": "Ta3GaC2", "space_group": "P6_3/mmc", "share_of_atoms": 0.75, "formation_energy_eV_per_atom": -0.64, "structure_is_by_analogy": true}, {"formula": "Ta5Si3", "space_group": "I4/mcm", "share_of_atoms": 0.143, "formation_energy_eV_per_atom": -0.669, "structure_is_from": "the Materials Project"}, {"formula": "TaSi2", "space_group": "P6_422", "share_of_atoms": 0.107, "formation_energy_eV_per_atom": -0.46, "structure_is_from": "the Materials Project"}], "energy_above_that_mixture_meV_per_atom": 57}, "structure": {"cell": {"a": 3.167, "c": 12.848}, "sites": [["Ta", "2g", 0, 0, 0.3524], ["Ta", "2h", "1/3", "2/3", 0.1646], ["Ga", "1a", 0, 0, 0], ["Si", "1d", "1/3", "2/3", 0.5], ["C", "2i", "2/3", "1/3", 0.2573]], "relaxed_in": "r²SCAN", "before_relaxation": {"source": "a calculated one from the Open Quantum Materials Database", "space_group": "P-6m2", "cell": {"a": 3.171, "c": 13.001}, "sites": [["Ta", "2g", 0, 0, 0.3519], ["Ta", "2h", "1/3", "2/3", 0.1649], ["Ga", "1a", 0, 0, 0], ["Si", "1d", "1/3", "2/3", 0.5], ["C", "2i", "2/3", "1/3", 0.2574]]}}, "notes_on_the_results": {"notes": ["Through its 3 C, each Ta shares edges with 3 Ta, and corners with 9 Ta (Ta–C–Ta 92 to 179°). That count leaves out Ga and Si.", "The formation energy is relative to bcc Ta, α-Ga, diamond Si and graphite.", "No lower state came from starting with parallel spins."]}, "run_times": {"relaxation_and_ground_state": ["The learned potential PET-MAD, first guess at the structure, which DFT may not use (8 atoms): 15 s on 4 vCPUs (AMD EPYC).", "r²SCAN single point, 5 runs (8 atoms): from 5 s (363 k-points, light settings) to 13 s (1,024 k-points) on 4 vCPUs (AMD EPYC), summing to 47 s.", "r²SCAN relaxation (8 atoms, 432 k-points, 6 steps): 20 s on 4 vCPUs (AMD EPYC).", "r²SCAN relaxation (8 atoms, 1,024 k-points, 5 steps): 12 s on 16 vCPUs (AMD EPYC).", "r²SCAN single point with band energies (8 atoms, 441 k-points, bands at 164 k-points): 24 s on 4 vCPUs (AMD EPYC).", "r²SCAN single point with density of states (8 atoms, 243 k-points, 1,944-point k-mesh for the density of states): 19 s on 4 vCPUs (AMD EPYC).", "r²SCAN+SOC single point with density of states (8 atoms, 243 k-points, 1,944-point k-mesh for the density of states): 18 s on 16 vCPUs (AMD EPYC).", "Together these used 16 vCPU-minutes."]}}